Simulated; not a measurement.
{"formula": "SrAgF6", "space_group": "R-3m", "property": "relaxed structure and formation energy", "method": {"name": "r²SCAN", "program": "dft", "known_error": "On oxides and halides in our tests, it missed measured formation enthalpies by 0.07 eV per atom and volumes by 1% on average. Its competing phases and elements may have used any of our builds. Put on one zero, their energies agreed within 0.13 meV per atom in nine of ten, but about one magnetic run in fifty ended in another state."}, "notes": ["A learned potential took the relaxation's first steps, and DFT finished it. No distortion of lower symmetry was looked for, except any that an order of spins or orbitals brings, so the crystal may be unstable against one.", "The hull is built from a list of measured and predicted phases of these elements, in the same method. Most of those were relaxed by a learned potential and then loosely by DFT, which in a few left the potential's cell as it was.", "In our tests the cohesive energies of 22 transition metals missed by 0.4 eV per atom on average, and a compound carries its elements' errors in proportion.", "The states at the Fermi level are averaged over about 0.1 eV.", "The formation energy is relative to fcc Ag, fcc Sr (ferromagnetic in r²SCAN, unlike the real metal; the moments lower that metal by about 8 meV per Sr atom) and F₂ molecules.", "Without a U, r²SCAN can turn an insulating oxide or halide with moments into a metal.", "r²SCAN can give a metal moments that are too large, or that the real one lacks, and can choose the wrong order."], "caution": "Some of these results are doubtful; see the notes after them.", "values": {"formation_energy_eV_per_atom": -2.206, "energy_above_hull_meV_per_atom": 14, "cohesive_energy_eV_per_atom": 3.45, "band_gap_eV": 0.0, "states_at_fermi_level_per_eV_per_atom": 0.25, "unenhanced_sommerfeld_coefficient_mJ_per_K2_per_mol_of_atoms": 0.58, "density_g_per_cm3": 4.8, "volume_Å3_per_atom": 13.38, "magnetic_order": "ferromagnetic", "kind_of_order_is_decided_in_this_method": false, "net_moment_μB_per_formula_unit": 1.0, "dimensions_of_bonding": 3, "is_polar": false, "nearest_neighbours_Å": {"Ag–F": 1.98, "Sr–F": 2.68}, "neighbours": {"Ag": "6 F at 1.98 Å [AgF₆ octahedron, angles 83 to 97°]", "Sr": "12 F (6 at 2.68 and 6 at 2.70 Å)", "F": "1 Ag at 1.98 Å and 2 Sr at 2.68 and 2.70 Å"}, "shortest_distances_of_other_pairs_Å": {"Ag–Sr": 3.48}, "lowest_mixture_of_other_formulas": [{"formula": "SrAg2F8", "space_group": "I-4", "share_of_atoms": 0.688, "formation_energy_eV_per_atom": -2.049, "structure_is_by_analogy": true}, {"formula": "SrF2", "space_group": "Fm-3m", "share_of_atoms": 0.188, "formation_energy_eV_per_atom": -4.24, "structure_is_from": "the Materials Project"}, {"formula": "F2", "space_group": "C2/c", "share_of_atoms": 0.125, "formation_energy_eV_per_atom": -0.048, "structure_is_from": "the Materials Project"}], "energy_above_that_mixture_meV_per_atom": 3}, "structure": {"cell": {"a": 7.296, "c": 6.966}, "sites": [["Ag", "3a", 0, 0, 0], ["Sr", "3b", 0, 0, 0.5], ["F", "18h", 0.1197, 0.8803, 0.1831]], "relaxed_in": "r²SCAN", "before_relaxation": {"source": "a calculated one from the Alexandria database", "space_group": "R-3m", "cell": {"a": 7.464, "c": 7.026}, "sites": [["Ag", "3a", 0, 0, 0], ["Sr", "3b", 0, 0, 0.5], ["F", "18h", 0.1191, 0.8809, 0.1884]]}}, "notes_on_the_results": {"notes": ["In a separate calculation of its elastic constants at 0 K, a strain lowered the structure's energy, so it came out mechanically unstable. These values are for it undistorted.", "Through its 6 F, Ag shares faces with 2 Sr, and corners with 6 Sr. Through its 12 F, Sr shares faces with 2 Ag, edges with 6 Sr, and corners with 6 Ag.", "The crystal lies 14 meV per atom above another structure of this formula, one from Alexandria in space group P-1. That structure has a formation energy of −2.220 eV per atom and 13.1 Å³ per atom, and is listed with 8 atoms in its primitive cell. On its own mesh of k-points, that structure's gap is 0.6 eV in r²SCAN (a full calculation may find another magnetic order, and a gap that differs by about 1 eV).", "The magnetic order is undecided, since the lowest states are too close to rank with confidence.", "The Ag ions lie on a symmetry axis and, by a rough count from the net moment, may have their d level partly filled, and no run started from a Jahn–Teller distortion that alternates from ion to ion. So r²SCAN could have missed a gap that needs such a distortion, or an order of the orbitals or charges.", "Its electrons could fill whole bands, but these overlap the next by at least 0.88 eV."]}, "run_times": {"relaxation_and_ground_state": ["The learned potential PET-MAD, first guess at the structure, which DFT may not use (8 atoms): 18 s on 4 vCPUs (AMD EPYC).", "r²SCAN single point, 8 runs: from 6 s (8 atoms, 7×7×7 k-mesh, light settings) to 15 s (16 atoms, 175 k-points, spin-polarised, light settings) on 4 vCPUs (AMD EPYC), summing to 80 s.", "r²SCAN single point, 6 runs (spin-polarised): from 7 s (16 atoms, 216 k-points, light settings) to 17 s (32 atoms, 128 k-points, light settings) on 16 vCPUs (AMD EPYC), summing to 62 s.", "r²SCAN relaxation (8 atoms, 325 k-points, spin-polarised, 6 steps): 11 s on 16 vCPUs (AMD EPYC).", "r²SCAN single point with band energies, 2 runs (8 atoms, 10×10×10 k-mesh, spin-polarised): 9 s (bands at 34 k-points) and 12 s (bands at 248 k-points) on 16 vCPUs (AMD EPYC).", "Together these used 32 vCPU-minutes."]}}